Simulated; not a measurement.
{"formula": "Ba5(PO4)3Br", "space_group": "P6_3/m", "property": "phonon spectrum", "method": {"name": "harmonic phonons by finite displacements in r²SCAN", "program": "The DFT code for the forces and phonopy 4.13 for the interpolation, with our own scripts for the force constants and sums", "known_error": "In our tests of r²SCAN on insulators without moments, the highest optical frequency at Γ, without any longitudinal shift, was typically 1.3% from the measured one (91 crystals) and the entropy at 298 K 1.2% (62), with nine in ten within about 6 and 4%, but one soft polar mode was 30% too low."}, "notes": ["The force constants are from frozen waves at 4 distinct wavevectors, on a superlattice that is at least 15 Å across.", "The LO–TO splitting is from Born charges and ε∞ found by perturbation theory with r²SCAN.", "The optical frequencies at Γ are without the shift of the longitudinal modes.", "The sums over the modes are given whether or not the crystal survives to each temperature, and leave out anharmonicity and thermal expansion.", "An instability between the calculated wavevectors could be missed, as could a weak one to a uniform strain.", "The Debye temperature is that of a Debye spectrum with the same mean frequency, and can lie far from the usual one, which rests on the sound waves.", "The dispersion's lines are in the reciprocal axes of the conventional cell, and run from Γ up to the wave that doubles the primitive cell. A point with * is interpolated, which is least sure for the lowest branches, and can make a real mode imaginary. At ζ = 0 the longitudinal modes have their shift for that direction. Only the lowest and the highest modes are listed, and … stands for the rest.", "The remaining notes are on the crystal's structure and ground state.", "The gap in r²SCAN is typically 20 to 30% too narrow, by our tests."], "structure": {"cell": {"a": 10.384, "c": 7.681}, "sites": [["Ba", "4f", "1/3", "2/3", 0.0017], ["Ba", "6h", 0.0147, 0.2678, 0.25], ["P", "6h", 0.4096, 0.3703, 0.25], ["O", "6h", 0.131, 0.653, 0.25], ["O", "6h", 0.5397, 0.1221, 0.25], ["O", "12i", 0.0892, 0.3598, 0.5862], ["Br", "2b", 0, 0, 0]], "relaxed_in": "r²SCAN", "starting_structure": "a measured one from the Crystallography Open Database"}, "values": {"has_imaginary_modes": false, "highest_frequency_cm-1": 1073, "optical_frequencies_at_gamma_cm-1": [59, 59, 59, 59, 65, 65, 70, 70, 72, 75, 76, 76, 76, 76, 80, 80, 81, 81, 91, 95, 97, 98, 98, 102, 104, 117, 117, 119, 121, 121, 123, 123, 127, 127, 127, 127, 129, 130, 133, 133, 135, 135, 138, 145, 155, 155, 155, 155, 157, 157, 165, 172, 172, 174, 180, 182, 183, 185, 187, 187, 190, 190, 193, 213, 217, 217, 217, 223, 223, 400, 401, 401, 403, 403, 416, 416, 417, 426, 426, 434, 437, 544, 544, 545, 549, 549, 552, 553, 553, 559, 561, 561, 571, 571, 574, 577, 578, 579, 579, 925, 926, 926, 926, 927, 927, 985, 985, 989, 989, 990, 999, 1009, 1013, 1013, 1015, 1015, 1016, 1016, 1022, 1033, 1034, 1034, 1069], "highest_longitudinal_frequency_at_gamma_cm-1": 1073, "frequencies_at_zone_boundary_cm-1": {"M": [39, 41, 46, 46, 53, 58, 62, 66, 67, 69, 71, 71, 74, 74, 78, 78, 79, 80, 82, 85, 86, 89, 90, 95, 97, 100, 101, 106, 113, 114, 115, 116, 118, 118, 122, 123, 124, 125, 127, 128, 130, 135, 139, 139, 139, 140, 143, 148, 153, 157, 161, 165, 170, 170, 170, 173, 175, 177, 184, 186, 186, 189, 190, 190, 192, 192, 214, 216, 218, 226, 233, 247, 398, 400, 401, 404, 413, 414, 415, 416, 425, 425, 433, 438, 544, 544, 544, 549, 549, 553, 554, 555, 558, 561, 566, 570, 570, 577, 578, 579, 580, 583, 925, 925, 926, 927, 928, 928, 985, 986, 987, 993, 1002, 1006, 1010, 1011, 1012, 1014, 1018, 1019, 1019, 1024, 1026, 1057, 1059, 1071], "A": [51, 51, 51, 51, 62, 62, 62, 62, 74, 74, 81, 81, 81, 81, 82, 82, 85, 85, 85, 85, 92, 92, 105, 105, 105, 105, 106, 106, 113, 113, 113, 113, 116, 116, 121, 121, 128, 128, 131, 131, 131, 131, 138, 138, 138, 138, 149, 149, 151, 151, 151, 151, 165, 165, 165, 165, 165, 165, 188, 188, 195, 195, 195, 195, 212, 212, 222, 222, 222, 222, 224, 224, 403, 403, 403, 403, 420, 420, 420, 420, 420, 420, 428, 428, 547, 547, 547, 547, 553, 553, 555, 555, 555, 555, 570, 570, 575, 575, 575, 575, 578, 578, 926, 926, 926, 926, 926, 926, 986, 986, 986, 986, 995, 995, 1006, 1006, 1006, 1006, 1030, 1030, 1038, 1038, 1038, 1038, 1064, 1064], "L": [52, 52, 54, 54, 58, 58, 65, 65, 69, 69, 73, 73, 78, 78, 83, 83, 86, 86, 90, 90, 92, 92, 102, 102, 107, 107, 110, 110, 112, 112, 116, 116, 118, 118, 122, 122, 124, 124, 129, 129, 132, 132, 133, 133, 139, 139, 146, 146, 149, 149, 158, 158, 162, 162, 165, 165, 175, 175, 187, 187, 194, 194, 197, 197, 200, 200, 218, 218, 224, 224, 231, 231, 403, 403, 407, 407, 416, 416, 417, 417, 419, 419, 431, 431, 547, 547, 548, 548, 550, 550, 557, 557, 559, 559, 563, 563, 575, 575, 578, 578, 578, 578, 925, 925, 926, 926, 927, 927, 986, 986, 991, 991, 994, 994, 1007, 1007, 1010, 1010, 1013, 1013, 1038, 1038, 1046, 1046, 1064, 1064]}, "dispersion_cm-1": {"(ζ, 0, 0)": {"ζ = 0": [0, 0, 0, 59, 59, 59, 60, 65, 65, 70, 70, 72, 75, 76, 76, 76, 76, 80, 80, 81, 81, 91, 95, "…", 1022, 1033, 1034, 1069, 1073], "ζ = 1/4*": [22, 24, 40, 53, 55, 61, 61, 64, 65, 67, 70, 74, 76, 76, 76, 77, "…", 1021, 1031, 1044, 1067, 1071], "ζ = 1/2": [39, 41, 46, 46, 53, 58, 62, 66, 67, 69, 71, 71, 74, 74, 78, "…", 1024, 1026, 1057, 1059, 1071]}, "(ζ, ζ, 0)": {"ζ = 0": [0, 0, 0, 59, 59, 59, 60, 65, 65, 70, 70, 72, 75, 76, 76, 76, 76, 80, 80, 81, 81, 91, 95, "…", 1022, 1033, 1034, 1069, 1073], "ζ = 1/3*": [44, 45, 45, 51, 51, 52, 62, 62, 66, 67, 71, 71, 73, 79, 81, 81, 82, 82, 83, 84, 84, 89, "…", 1018, 1018, 1023, 1023, 1025, 1062, 1062, 1063], "ζ = 1/2": [39, 41, 46, 46, 53, 58, 62, 66, 67, 69, 71, 71, 74, 74, 78, "…", 1024, 1026, 1057, 1059, 1071]}, "(0, 0, ζ)": {"ζ = 0": [0, 0, 0, 59, 59, 59, 59, 65, 65, 70, 70, 72, 75, 76, 76, 76, 76, 80, 80, 81, 81, 91, 95, 97, 98, 98, "…", 1022, 1033, 1034, 1034, 1069, 1073], "ζ = 1/4*": [28, 28, 53, 59, 59, 60, 60, 69, 69, 71, 71, 72, 74, 79, 79, 81, 81, 82, 82, 88, 88, 92, 101, "…", 1027, 1027, 1037, 1038, 1038, 1063, 1071], "ζ = 1/2": [51, 51, 51, 51, 63, 63, 63, 63, 74, 74, 81, 81, 81, 81, 82, 82, 85, 85, 85, 85, 92, 92, 105, 105, 105, 105, 106, 106, 113, 113, 113, 113, 116, 116, 121, 121, 128, 128, 131, 131, 131, 131, 138, 138, 138, 138, "…", 995, 995, 1006, 1006, 1006, 1006, 1030, 1030, 1038, 1038, 1038, 1038, 1064, 1064]}}, "density_of_states": {"bin_width_cm-1": 100, "percent_of_modes": [19, 33, 5, 0, 9, 14, 0, 0, 0, 9, 10]}, "mean_frequency_cm-1": 382, "mean_frequency_by_element_cm-1": {"Ba": 100, "P": 628, "O": 461, "Br": 111}, "debye_temperature_of_the_mean_frequency_K": 734, "widest_gap_cm-1": 342, "branch_groups": [{"branches": 72, "range_cm-1": [0, 256], "kinetic_energy_percent": {"O": 42, "Ba": 42}}, {"branches": 12, "range_cm-1": [398, 438], "kinetic_energy_percent": {"O": 99}}, {"branches": 18, "range_cm-1": [544, 583], "kinetic_energy_percent": {"O": 77, "P": 23}}, {"branches": 6, "range_cm-1": [925, 928], "kinetic_energy_percent": {"O": 99}}, {"branches": 18, "range_cm-1": [984, 1073], "kinetic_energy_percent": {"O": 56, "P": 44}}], "zero_point_energy_meV_per_atom": 71.1, "vibrational_free_energy_meV_per_atom": {"50 K": 71, "100 K": 68, "200 K": 53, "298 K": 31, "600 K": -71, "1000 K": -260}, "vibrational_entropy_J_per_K_mol_atoms": {"50 K": 3.0, "100 K": 8.9, "200 K": 18.1, "298 K": 24.9, "600 K": 39.3, "1000 K": 51.1}, "isochoric_heat_capacity_J_per_K_mol_atoms": {"50 K": 5.8, "100 K": 11.0, "200 K": 15.6, "298 K": 18.4, "600 K": 22.4, "1000 K": 23.9}, "isochoric_specific_heat_at_298_K_J_per_g_K": 0.367, "mean_on_site_force_constant_N_per_m": {"Ba": 100, "P": 981, "O": 298, "Br": 63}, "rms_displacement_along_one_axis_at_298_K_Å": {"Ba": 0.095, "P": 0.083, "O": 0.118, "Br": 0.105}, "rms_displacement_along_one_axis_at_0_K_Å": {"Ba": 0.038, "P": 0.043, "O": 0.065, "Br": 0.046}, "rms_displacement_by_axis_at_298_K_Å": {"Ba": {"c": 0.086, "perpendicular to c": 0.099}, "P": {"c": 0.081, "perpendicular to c": 0.083}, "O": {"c": 0.113, "perpendicular to c": 0.121}, "Br": {"c": 0.107, "perpendicular to c": 0.104}}}, "ground_state": {"method": "r²SCAN", "program": "dft", "energy_above_hull_meV_per_atom": 0, "magnetic_order": "none"}, "notes_on_the_results": {"notes": ["The zone's boundary is listed only where a wave doubles the cell. The softest mode there has 74% of its kinetic energy on Ba and 19% on O, and moves the atoms mostly perpendicular to c. O moves furthest."]}, "run_times": {"this_property": ["r²SCAN single point, 109 runs: from 16 s (42 atoms, 48 k-points) to 91 s (84 atoms, 24 k-points) on 16 vCPUs (AMD EPYC), summing to 1.7 h.", "r²SCAN DFPT permittivity and Born charges with their ground state (42 atoms, 3×3×3 k-mesh, further k-points of its own for the field's response): 43 s on 16 vCPUs (AMD EPYC).", "phonopy, phonon spectrum and thermal properties from given force constants (42 atoms): 12 s on 4 vCPUs (AMD EPYC).", "phonopy, phonon density of states from given force constants (42 atoms): 5 s on 4 vCPUs (AMD EPYC).", "phonopy, phonon dispersion from given force constants (42 atoms): 3 s on 4 vCPUs (AMD EPYC).", "Together these used 28 vCPU-hours."]}}